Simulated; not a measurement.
{"material": "amorphous Hf₀.₇La₀.₃O₁.₅₉N₀.₁₈ on GaN", "family": "amorphous insulators on GaN and silicon carbide", "design": {"channel": "GaN", "host": "Hf", "guest": "La", "share": 0.3, "nitrogen": 0.1}, "what": "one cell of amorphous Hf₀.₇La₀.₃O₁.₅₉N₀.₁₈", "formula": "Hf24La10N6O54", "method": "Quenched from the melt with the learned potential PET-MAD, which also gave the vibrations, and relaxed with its cell in r²SCAN (our DFT code). The gap with vibrations is from one snapshot, so its difference from the gap at rest is noisy. A gap is at Γ. It passes over one filled level for every 20 anions, and up to as many empty ones that are spread over fewer than ten atoms. The optical permittivity is from r²SCAN in VASP.", "check_against_measurements": {"summary": "Barriers for holes were compared with 18 photoemission values from three groups, mostly of simple oxides on GaN. A change of insulator within one group's values was 0.63 eV off, against 1.03 eV for predicting no change, but among the metal oxides alone it was hardly better than predicting no change. Barriers for electrons failed the same check (1.6 eV off, no better than no change), and oxynitrides, the interface's own dipole and the other properties are unchecked.", "properties": {"barrier for holes": {"bar": "missed, with an error in a change of 0.63 eV, where 0.5 was allowed and predicting no change gives 1.03", "least_change_taken_as_resolved": "0.65 eV"}}, "failed": {"barrier for electrons": "an error in a change of 1.63 eV, against a bar of 0.50 and 1.60 for predicting no change"}}, "known_limit": "Against 12 measured cases on GaN and SiC, ten of this method's conduction edges were within about 0.8 eV, as often high as low. MgO's was about 3 eV too low, and that of an oxide of Al and Ti 1.5 eV too high. So a change in the barrier for electrons between insulators was no better than predicting none.", "caveats": ["By our own rule, a cell is partly crystallised if its cations' strongest Bragg peak is over half a perfect crystal's. Glassy ones have 0.15 to 0.4 of it, and some lie between.", "The hybrid's gaps of these glasses can miss those of real films by about 2 eV either way. Silica's is 9.9 eV against a measured 8.9 (Afanas'ev and Stesmans, 2000), and MgO's barriers on GaN are 2.3 eV for holes and 0.1 for electrons, against a measured 1.2 and 2.8 (Supardan and colleagues, 2019)."], "quench_ps": 13.8, "partly_crystallised": false, "density_g_cm3": 7.871, "optical_permittivity_zz": 4.184, "gap_ev": {"r2scan": 3.522, "hse06": 4.371, "dielectric_dependent_pbe0": 5.028, "dielectric_dependent_pbe0_with_vibrations": 4.819}, "cations": {"Hf": {"anions_around": 6.083, "median_bond_angstrom": 2.111}, "La": {"anions_around": 6.2, "median_bond_angstrom": 2.479}}, "largest_force_left_ev_angstrom": 0.013, "structure_from_learned_potential": {"lattice_angstrom": [[11.188, 0.0, 0.0], [0.0, 11.188, 0.0], [0.0, 0.0, 11.188]], "sites_fractional": [["Hf", 0.1183, 0.4067, 0.7128], ["O", 0.6019, 0.7495, 0.0247], ["La", 0.3821, 0.7706, 0.1035], ["Hf", 0.1502, 0.757, 0.6771], ["O", 0.3073, 0.7229, 0.2784], ["Hf", 0.883, 0.4165, 0.4846], ["La", 0.6286, 0.0762, 0.8182], ["La", 0.5883, 0.4886, 0.5789], ["O", 0.1036, 0.8649, 0.4956], ["Hf", 0.5829, 0.4145, 0.8896], ["O", 0.8749, 0.2145, 0.454], ["O", 0.2771, 0.3696, 0.6161], ["Hf", 0.5143, 0.9575, 0.5601], ["O", 0.4944, 0.3027, 0.2096], ["N", 0.2082, 0.121, 0.5653], ["O", 0.4465, 0.1207, 0.6064], ["O", 0.9401, 0.4688, 0.6894], ["Hf", 0.3484, 0.2401, 0.4938], ["N", 0.784, 0.5463, 0.181], ["O", 0.1501, 0.5687, 0.6429], ["Hf", 0.8756, 0.6183, 0.7567], ["O", 0.8893, 0.9975, 0.2984], ["Hf", 0.242, 0.5107, 0.4923], ["O", 0.4188, 0.5555, 0.467], ["O", 0.6895, 0.3816, 0.0414], ["La", 0.5351, 0.0889, 0.214], ["La", 0.5783, 0.7462, 0.7755], ["O", 0.9147, 0.3241, 0.9411], ["Hf", 0.9475, 0.5803, 0.2646], ["La", 0.2169, 0.0849, 0.1336], ["O", 0.1717, 0.9227, 0.7419], ["Hf", 0.6532, 0.676, 0.1797], ["O", 0.1728, 0.7055, 0.8517], ["Hf", 0.6552, 0.3885, 0.2248], ["O", 0.124, 0.5524, 0.3464], ["O", 0.7646, 0.3567, 0.6091], ["La", 0.9901, 0.0219, 0.8295], ["Hf", 0.0874, 0.3006, 0.994], ["O", 0.2861, 0.5781, 0.0699], ["Hf", 0.8225, 0.3113, 0.7774], ["O", 0.5319, 0.7716, 0.5616], ["O", 0.5286, 0.5343, 0.174], ["O", 0.7891, 0.7995, 0.1704], ["O", 0.8224, 0.1349, 0.8094], ["O", 0.3845, 0.9743, 0.1012], ["O", 0.924, 0.939, 0.0264], ["N", 0.1505, 0.1401, 0.9324], ["O", 0.0134, 0.2499, 0.715], ["O", 0.0186, 0.4734, 0.1056], ["O", 0.0179, 0.2207, 0.1546], ["Hf", 0.8495, 0.4764, 0.0174], ["Hf", 0.7468, 0.8861, 0.0152], ["O", 0.7622, 0.4882, 0.8504], ["O", 0.938, 0.3875, 0.3066], ["La", 0.8842, 0.8671, 0.5157], ["O", 0.3598, 0.9042, 0.4598], ["O", 0.5772, 0.0308, 0.4021], ["O", 0.5259, 0.5442, 0.7782], ["O", 0.973, 0.7568, 0.6837], ["O", 0.6784, 0.0005, 0.618], ["O", 0.7244, 0.2147, 0.2474], ["O", 0.7423, 0.8653, 0.8424], ["N", 0.1416, 0.9207, 0.257], ["Hf", 0.3805, 0.4244, 0.1242], ["O", 0.5397, 0.7626, 0.2855], ["O", 0.9594, 0.7587, 0.3386], ["O", 0.3316, 0.1243, 0.3412], ["O", 0.7052, 0.4141, 0.3952], ["O", 0.2225, 0.3235, 0.139], ["O", 0.9544, 0.0272, 0.6087], ["O", 0.2744, 0.3678, 0.3746], ["O", 0.4671, 0.9324, 0.749], ["O", 0.9324, 0.6208, 0.9314], ["Hf", 0.8964, 0.1715, 0.2789], ["Hf", 0.1235, 0.5961, 0.9846], ["O", 0.6491, 0.0257, 0.0352], ["O", 0.0648, 0.3678, 0.5048], ["N", 0.1425, 0.439, 0.8867], ["Hf", 0.1448, 0.7509, 0.3518], ["O", 0.5071, 0.3174, 0.4979], ["Hf", 0.4227, 0.7303, 0.4223], ["Hf", 0.0342, 0.1758, 0.5508], ["La", 0.2977, 0.0718, 0.759], ["Hf", 0.1141, 0.3412, 0.2919], ["N", 0.632, 0.2827, 0.7867], ["O", 0.0854, 0.1711, 0.361], ["O", 0.2487, 0.7008, 0.5044], ["O", 0.7329, 0.659, 0.6667], ["Hf", 0.2165, 0.0053, 0.4215], ["O", 0.0538, 0.7038, 0.148], ["O", 0.8823, 0.5812, 0.4381], ["La", 0.6692, 0.1911, 0.5054], ["Hf", 0.9703, 0.8718, 0.1899], ["O", 0.4301, 0.3698, 0.972]]}, "structure_after_r2scan": {"lattice_angstrom": [[11.311, 0.055, 0.001], [0.055, 11.241, -0.09], [0.001, -0.09, 10.986]], "sites_fractional": [["Hf", 0.1186, 0.4069, 0.7095], ["O", 0.604, 0.7507, 0.0187], ["La", 0.3823, 0.7709, 0.0976], ["Hf", 0.1478, 0.7558, 0.6756], ["O", 0.306, 0.7269, 0.2763], ["Hf", 0.8831, 0.4194, 0.4902], ["La", 0.6336, 0.0763, 0.815], ["La", 0.5856, 0.485, 0.5794], ["O", 0.1094, 0.8612, 0.4999], ["Hf", 0.5851, 0.4155, 0.8949], ["O", 0.8752, 0.2189, 0.4561], ["O", 0.2788, 0.3705, 0.6154], ["Hf", 0.5174, 0.9564, 0.5553], ["O", 0.4934, 0.306, 0.2118], ["N", 0.2085, 0.1227, 0.567], ["O", 0.4487, 0.1189, 0.6055], ["O", 0.9399, 0.4718, 0.688], ["Hf", 0.3485, 0.2381, 0.4911], ["N", 0.7822, 0.5478, 0.1836], ["O", 0.1498, 0.5687, 0.6439], ["Hf", 0.8747, 0.6194, 0.7588], ["O", 0.8886, 0.0048, 0.2985], ["Hf", 0.2437, 0.5096, 0.4916], ["O", 0.4186, 0.5527, 0.4632], ["O", 0.6955, 0.3764, 0.0441], ["La", 0.5309, 0.0932, 0.2074], ["La", 0.5813, 0.7459, 0.7754], ["O", 0.9171, 0.3248, 0.9401], ["Hf", 0.9422, 0.583, 0.2697], ["La", 0.211, 0.0837, 0.1391], ["O", 0.175, 0.9194, 0.7461], ["Hf", 0.6523, 0.6775, 0.1765], ["O", 0.1697, 0.7061, 0.8565], ["Hf", 0.6529, 0.3907, 0.2264], ["O", 0.1229, 0.5506, 0.347], ["O", 0.7631, 0.3573, 0.6106], ["La", 0.9927, 0.0199, 0.8299], ["Hf", 0.0897, 0.2997, 0.9914], ["O", 0.2857, 0.578, 0.0713], ["Hf", 0.8219, 0.3103, 0.7787], ["O", 0.5353, 0.7705, 0.557], ["O", 0.5299, 0.5343, 0.1648], ["O", 0.7864, 0.7999, 0.1729], ["O", 0.824, 0.1345, 0.8037], ["O", 0.3815, 0.975, 0.0963], ["O", 0.9234, 0.9366, 0.0266], ["N", 0.1509, 0.1383, 0.9281], ["O", 0.0102, 0.2542, 0.7129], ["O", 0.0193, 0.4739, 0.1113], ["O", 0.0156, 0.2231, 0.149], ["Hf", 0.8521, 0.4756, 0.02], ["Hf", 0.7491, 0.8844, 0.0139], ["O", 0.7618, 0.4902, 0.8544], ["O", 0.9345, 0.3885, 0.3086], ["La", 0.8741, 0.8661, 0.5237], ["O", 0.3609, 0.902, 0.4643], ["O", 0.5731, 0.031, 0.3947], ["O", 0.5275, 0.5453, 0.7833], ["O", 0.9719, 0.7573, 0.6875], ["O", 0.6847, 0.9947, 0.607], ["O", 0.7226, 0.2179, 0.253], ["O", 0.7484, 0.8606, 0.8383], ["N", 0.1373, 0.9211, 0.2594], ["Hf", 0.3791, 0.4249, 0.1246], ["O", 0.5363, 0.7588, 0.2839], ["O", 0.9561, 0.7628, 0.3453], ["O", 0.3281, 0.1187, 0.34], ["O", 0.7041, 0.4228, 0.3989], ["O", 0.2226, 0.3226, 0.1359], ["O", 0.9582, 0.0274, 0.6046], ["O", 0.2734, 0.3663, 0.3717], ["O", 0.4757, 0.9326, 0.7477], ["O", 0.9329, 0.62, 0.9361], ["Hf", 0.8968, 0.1779, 0.2767], ["Hf", 0.1229, 0.5962, 0.9878], ["O", 0.6506, 0.024, 0.0314], ["O", 0.0654, 0.3692, 0.5045], ["N", 0.142, 0.4398, 0.8866], ["Hf", 0.1435, 0.7471, 0.3487], ["O", 0.507, 0.3121, 0.4941], ["Hf", 0.4206, 0.7269, 0.4228], ["Hf", 0.0342, 0.1763, 0.5486], ["La", 0.3006, 0.0685, 0.7629], ["Hf", 0.1112, 0.3481, 0.2897], ["N", 0.6339, 0.2834, 0.7894], ["O", 0.0827, 0.1769, 0.3568], ["O", 0.2503, 0.6975, 0.5045], ["O", 0.7334, 0.6551, 0.6653], ["Hf", 0.2168, 0.9983, 0.4272], ["O", 0.0546, 0.7035, 0.1568], ["O", 0.8845, 0.5842, 0.4451], ["La", 0.671, 0.1897, 0.4991], ["Hf", 0.967, 0.8736, 0.1948], ["O", 0.4314, 0.3668, 0.9712]]}, "run_times": ["r²SCAN and HSE06 on the channel's crystal in our DFT code (4 atoms): 11 s on 16 vCPUs (Intel Xeon).", "melt, quench and vibrations of the glass with PET-MAD, 6 runs (94 atoms): 1,290 to 2,328 s each on 4 vCPUs (AMD EPYC, Intel Xeon).", "r²SCAN relaxation of the glass in our DFT code, 6 runs (94 atoms): 141 to 1,200 s each on 16 vCPUs (AMD EPYC, Intel Xeon).", "levels of the glass in our DFT code, once with HSE06 and twice with dielectric-dependent PBE0, 6 runs (94 atoms): 397 to 1,052 s each on 16 vCPUs (AMD EPYC, Intel Xeon).", "melt and quench of the insulator on the channel with PET-MAD, 10 runs (279 atoms): 992 to 2,519 s each on 16 vCPUs (AMD EPYC, Intel Xeon).", "r²SCAN relaxation of the stack in our DFT code, 10 runs (369 atoms): 475 to 1,015 s each on 16 vCPUs (AMD EPYC, Intel Xeon)."]}